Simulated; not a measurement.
{"formula": "GaPSeS3", "space_group": "P1", "property": "point defect", "of": {"defect": "interstitial H"}, "method": {"name": "DD-RSH-CAM supercell at one k-point, with the atoms held where r²SCAN left them after a search in PBEsol, and corrected for its size", "program": "VASP 6.6.1, with our DFT code for the band gap and the permittivities, and pydefect 0.10.1 for the correction", "known_error": "Hydrogen's levels were 0.13 eV from measured ones on average in eight semiconductors, though in wide gaps it came out deep where a shallow state is also seen."}, "notes": ["Charges from +1 to −1 were calculated, in a supercell of 48 atoms whose images lie 11.2 Å apart. There, at one mean-value k-point, away from Γ, VASP relaxed twelve defect structures with PBEsol, and then, with r²SCAN, the best at each charge that the defect held. A relaxation stops, often at its first step in the second functional, once it is predicted to gain under 4 meV more in the first or 8 meV in the second, and that gain is counted. One that runs out of steps may have up to 50 meV left. The size correction (after Kumagai and Oba) uses a static permittivity of 7.6 to 9.2 by axis.", "Only its likeliest places were calculated, so a lower one may have been missed. Only the nearest neighbours are listed, so longer bonds may be left out.", "The remaining notes are on the crystal's structure and ground state.", "The gap in r²SCAN is typically 20 to 30% too narrow, by our tests."], "structure": {"cell": {"a": 5.611, "b": 5.718, "c": 5.937, "alpha": 117.49, "beta": 118.06, "gamma": 90.1}, "sites": [["Ga", "1a", 0, 0, 0], ["P", "1a", 0.2567, 0.7616, 0.5057], ["Se", "1a", 0.8854, 0.4092, 0.2509], ["S", "1a", 0.1543, 0.0935, 0.7446], ["S", "1a", 0.3552, 0.8577, 0.2605], ["S", "1a", 0.5937, 0.6569, 0.7444]], "relaxed_in": "r²SCAN", "starting_structure": "a calculated one from the Open Quantum Materials Database"}, "values": {"host_band_gap_eV": 3.67, "stable_charges": [1, -1], "transition_levels": [{"charges": "+1/-1", "above_valence_band_eV": 2.21, "below_conduction_band_eV": 1.46}]}, "ground_state": {"method": "r²SCAN", "program": "our DFT code", "energy_above_hull_meV_per_atom": 3, "magnetic_order": "none"}, "notes_on_the_results": {"notes": ["VASP then ran DD-RSH-CAM on three of the defect's structures and on the perfect cell, with the atoms held. Those are the states that were stable in r²SCAN or might become so, and the hybrid hasn't tested any other charge. The valence-band top is the perfect cell's highest level, moved by r²SCAN's step from its k-point to the true top, and the gap of 3.7 eV is DD-RSH-CAM's by our DFT code. DD-RSH-CAM's share of exact exchange falls from 100% at short range to 18% at long range, which is the inverse of the crystal's electronic permittivity, and is half way between at 0.4 Å.", "As the Fermi level rises through the gap, the defect's charge goes from +1 to −1. (+1/−1) lies 2.21 eV above the valence-band top and 1.46 eV below the conduction-band bottom. It takes more than one electron at once (negative U), and there the charge 0 lies 0.11 eV higher.", "Counting from the valence-band top, the study from r²SCAN's energies, in HSE06's gap of 3.1 eV, has (+1/−1) at 1.78 eV. That puts (+1/−1) 1.35 eV below HSE06's conduction-band bottom.", "At a charge of +1, it has 1 S at 1.36 Å. At a charge of −1, it has 1 Se at 1.48 Å."]}, "run_times": {"this_property": ["Our DFT code, r²SCAN DFPT permittivity and Born charges with their ground state (6 atoms, 120 k-points, further k-points of its own for the field's response): 13 s on 16 vCPUs (AMD EPYC).", "Our DFT code, RPA@r²SCAN dielectric matrix at one q-point with its ground state (6 atoms, 4 k-points, 1,285 empty bands, 150 eV screening cutoff): 20 s on 16 vCPUs (Intel Xeon).", "Our DFT code, DD-RSH-CAM single point (6 atoms, 4×4×4 k-mesh): 51 s on 16 vCPUs (Intel Xeon).", "Our DFT code, DD-RSH-CAM's screened stand-in single point with band energies (6 atoms, 4×4×4 k-mesh, bands at 2 k-points): 59 s on 16 vCPUs (Intel Xeon).", "Our DFT code, r²SCAN single point (6 atoms, 4×4×4 k-mesh): 14 s on 4 vCPUs (Intel Xeon).", "Our DFT code, HSE06 single point with band energies (6 atoms, 4×4×4 k-mesh, bands at 2 k-points): 35 s on 16 vCPUs (AMD EPYC).", "Our DFT code, r²SCAN single point with band energies (6 atoms, 5×5×5 k-mesh, bands at 4 k-points): 23 s on 4 vCPUs (Intel Xeon).", "Our DFT code, r²SCAN DFPT Γ-point phonons, permittivity and Born charges with their ground state (6 atoms, 120 k-points, further k-points of its own for the field's response): 30 s on 16 vCPUs (AMD EPYC).", "pydefect, finite-size charge corrections, 14 runs: 2 to 4 s each on 4 vCPUs (AMD EPYC), summing to 39 s.", "Its runs, timed or not, include those on the perfect crystal, and the semilocal search for the defect's structures."]}}